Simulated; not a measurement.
{"formula": "LaFeAl5", "space_group": "P4/mmm", "property": "magnetic ground state among collinear orders", "method": {"name": "r²SCAN", "program": "dft", "known_error": "On metals of V to Ni other than oxides and halides in our tests, it told rightly whether a magnet has a net moment or is an antiferromagnet in 82 of 96, made strong magnets' net moments 14% too large on average, and gave moments to 13 of 22 that have no magnetic order. Its competing phases and elements may have used any of our builds. Put on one zero, their energies agreed within 0.13 meV per atom in nine of ten, but about one magnetic run in fifty ended in another state."}, "notes": ["The moments are spins alone, and a site's is that within a sphere whose radius is about 0.4 of its atom's shortest bond.", "r²SCAN puts the magnetic metals Cr, Fe and Co too low in energy beside many of their compounds, so one that has been made can seem unstable, most of all where that element is among its competing phases.", "Plain r²SCAN's moments in the antiferromagnetic metals that we tested were about right where the measured ones are large, but 1 to 2 μB too high where those are about 2 μB or less. Plain r²SCAN also gives moments, small or large, to many metals that have no magnetic order."], "caution": "Some of these results are doubtful; see the notes after them.", "structure": {"cell": {"a": 4.33, "c": 7.107}, "sites": [["La", "1a", 0, 0, 0], ["Fe", "1b", 0, 0, 0.5], ["Al", "1c", 0.5, 0.5, 0], ["Al", "4i", 0, 0.5, 0.3173]], "relaxed_in": "r²SCAN", "starting_structure": "a calculated one from the Alexandria database"}, "values": {"magnetic_order": "antiferromagnetic", "kind_of_order_is_decided_in_this_method": true, "net_moment_μB_per_formula_unit": 0.0, "site_moments_μB": {"Fe": [1.97, -1.97]}, "list_of_orders": [{"order": "the ground state's order (spins opposed in all of the Fe–Fe pairs at 4.32 Å and all at 7.11 Å)", "energy_meV_per_magnetic_atom": -161}, {"order": "spins opposed in all of the Fe–Fe pairs at 4.32 Å and none at 7.11 Å", "energy_meV_per_magnetic_atom": -129}, {"order": "spins opposed in half of the Fe–Fe pairs at 4.32 Å and none at 7.11 Å", "energy_meV_per_magnetic_atom": -22}, {"order": "parallel spins", "energy_meV_per_magnetic_atom": 0}]}, "ground_state": {"method": "r²SCAN", "program": "dft", "energy_above_hull_meV_per_atom": 139}, "notes_on_the_results": {"notes": ["By their coarse meshes of k-points, the list's energies can be several meV off.", "Spins are opposed in all of the Fe–Fe pairs at 4.33 Å and in none at 6.12 Å. The spins form alternating (111) layers, 2.8 Å apart.", "This is the lowest state found from 11 collinear starts. The list's distances and energies, per Fe, are from rougher runs with fewer k-points, on the structure relaxed from parallel spins. With the two compared states relaxed and with the full k-points, this state lies 170 meV per Fe below parallel spins. The list leaves out further states, from +3.0 up."]}}